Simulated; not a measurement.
{"formula": "VCoPd6", "space_group": "P4/mmm", "property": "plasma frequency and Fermi velocity", "method": {"name": "r²SCAN", "program": "The DFT code and BoltzTraP2 26.3.1", "known_error": "In our tests on 28 metals, its plasma frequencies missed the measured ones by 13% in the median and were mostly too high, most of all in the magnets Fe and FeSn, at 1.7 and 2.6 times the measured."}, "notes": ["BoltzTraP2 interpolated the bands from 1443 irreducible k-points. The sums over the Fermi surface are at 300 K, without spin–orbit coupling. The plasma frequency is Drude's, unscreened. All electrons are taken to have one mean free path λ, which isn't calculated. Correlations that make electrons heavier are left out.", "These are the figures of the magnetic order that is given, and can change much with that order.", "The remaining notes are on the crystal's structure and ground state.", "r²SCAN puts the magnetic metals Cr, Fe and Co too low in energy beside many of their compounds, so one that has been made can seem unstable, most of all where that element is among its competing phases.", "r²SCAN can give a metal moments that are too large, or that the real one lacks, and can choose the wrong order."], "values": {"plasma_frequency_eV": 3.65, "rms_fermi_velocity_1e5_m_per_s": 2.73, "resistivity_times_mean_free_path_1e-16_ohm_m2": 11.2, "lowest_plasma_frequency_eV": 2.92, "highest_plasma_frequency_eV": 3.97, "resistivity_times_mean_free_path_along_best_axis_1e-16_ohm_m2": 9.69, "resistivity_times_mean_free_path_along_worst_axis_1e-16_ohm_m2": 16.2}, "structure": {"cell": {"a": 3.861, "c": 7.715}, "sites": [["V", "1a", 0, 0, 0], ["Co", "1b", 0, 0, 0.5], ["Pd", "1c", 0.5, 0.5, 0], ["Pd", "1d", 0.5, 0.5, 0.5], ["Pd", "4i", 0, 0.5, 0.2472]], "relaxed_in": "r²SCAN", "starting_structure": "a calculated one from the Alexandria database"}, "ground_state": {"method": "r²SCAN", "program": "dft", "energy_above_hull_meV_per_atom": 31, "magnetic_order": "antiferromagnetic"}, "notes_on_the_results": {"notes": ["The plasma frequency is 3.97 eV in the ab plane and 2.92 along c, with a root mean square of 3.65. On their own k-mesh, these sums have 0.99 states per eV and atom at the Fermi level.", "The resistivity times λ is 9.69 × 10⁻¹⁶ Ω m² in the ab plane and 16.2 along c, with a harmonic mean of 11.2."]}, "run_times": {"this_property": ["r²SCAN single point with band energies, 20 runs (16 atoms, 400 k-points, spin-polarised): from 25 s (bands at 100 k-points) to 1.7 min (bands at 195 k-points) on 16 vCPUs, summing to 19 min.", "BoltzTraP2, band interpolation and Boltzmann transport, 5 runs (16 atoms): from 5 s (28 bands, 42 irreducible k-points) to 27 s (30 bands, 1,443 irreducible k-points) on 4 vCPUs (AMD EPYC), summing to 55 s.", "Together these used 5.2 vCPU-hours."]}}